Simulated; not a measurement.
{"formula": "SrPo", "space_group": "Fm-3m", "property": "lattice thermal conductivity", "of": {"temperature_K": 600}, "method": {"name": "the phonons' Boltzmann equation with three-phonon, four-phonon and isotope scattering, and wave-like tunnelling between branches, on forces from r²SCAN+rVV10", "program": "The DFT code, phono3py 4.13 and FourPhonon 1.3, with our own scripts for the force constants", "known_error": "In our test of r²SCAN near 300 K on 44 crystals that are bonded in three dimensions, it lay typically 13% above single crystals' measured values and 50% above polycrystals', and one in ten was off by a factor of 2."}, "notes": ["The conductivity is a mean over directions, for the perfect lattice as it is at 0 K, whether or not that survives to this temperature.", "The force constants were fitted to the forces in 72 randomly displaced supercells, with Born charges found by perturbation theory with r²SCAN.", "The strongest bonds set the cubic forces' share, which says little of a loosely held atom.", "The carriers' medians are weighted by the heat that each mode carries, and that of the free path needn't be the product of the other two. These medians follow whichever modes still carry the heat, so more scattering can raise them.", "Branches are counted from the lowest at each wavevector.", "The phonons' mesh has 9,261 wavevectors, and a listed mode's share of the heat is that of all its equivalent wavevectors together. The modes nearest Γ also stand for the longer waves that the mesh misses, so their shares, and those of the lowest frequencies, depend on the mesh. The four-phonon rates are sampled at random, so the lifetime and share of a mode that is scattered mostly that way can be far off.", "Tunnelling between branches is in the conductivity, and is left out of the shares of the heat and of the medians.", "The grains' walls are taken to scatter every phonon.", "Po is taken as one isotope, and the defects that radioactive decay leaves in a real crystal, which lower its conductivity, are left out.", "Wavevectors q are in the reciprocal axes of the conventional cell.", "The vibrations are calculated without spin–orbit coupling, which can shift them with such heavy atoms.", "The remaining notes are on the crystal's structure and ground state.", "Rough estimates, from structures that learned potentials relaxed, put some other structures of this formula higher, and DFT didn't calculate them.", "Nearly all the compounds of Po from which the hull is built are copies of like elements' compounds, so a missing competing phase is likelier than usual.", "Without spin–orbit coupling, the gap in r²SCAN+rVV10 of a compound of Pb, Bi or Po can be far wider than the real one, as it is in PbTe and Bi₂Te₃.", "With spin–orbit coupling a gap in r²SCAN+rVV10 is usually too narrow, so it needn't be nearer the real one than the gap without."], "structure": {"cell": {"a": 6.811}, "sites": [["Sr", "4a", 0, 0, 0], ["Po", "4b", 0.5, 0.5, 0.5]], "relaxed_in": "r²SCAN+rVV10", "starting_structure": "a measured one from the Crystallography Open Database"}, "values": {"conductivity_W_per_m_K": 3.2, "isotopically_pure_conductivity_W_per_m_K": 3.2, "conductivity_in_100_nm_grains_W_per_m_K": 2.4, "frequency_below_which_heat_is_carried_in_100_nm_grains_cm-1": {"50%": 47, "90%": 68}, "percent_of_heat_by_the_lowest_three_branches_in_100_nm_grains": 95, "lattice_thermal_diffusivity_mm2_per_s": 3.0, "isochoric_heat_capacity_MJ_per_m3_K": 1.04, "heat_carriers": {"median_free_path_nm": 15, "median_speed_km_per_s": 1.5, "median_lifetime_ps": 9.4, "percent_of_heat_capacity_that_carries_half_the_heat": 7.7}, "frequency_below_which_heat_is_carried_cm-1": {"50%": 43, "90%": 65}, "percent_of_heat_by_frequency_cm-1": {"0 to 10": 6, "10 to 20": 12, "20 to 30": 12, "30 to 40": 14, "40 to 50": 21, "50 to 60": 17, "60 to 70": 10, "70 to 80": 3, "over 80": 4}, "percent_of_heat_by_branch": {"1": 39, "2": 31, "3": 25, "4": 2, "5": 1, "6": 1}, "modes_that_carry_the_most_heat": [{"branch": 3, "at": "q = (1/21, 1/21, 1/21)", "equivalent_wavevectors": 8, "frequency_cm-1": 12, "speed_km_per_s": 2.8, "lifetime_ps": 230, "percent_of_heat": 5.0}, {"branch": 1, "at": "q = (2/21, 2/21, 0)", "equivalent_wavevectors": 12, "frequency_cm-1": 10, "speed_km_per_s": 1.5, "lifetime_ps": 290, "percent_of_heat": 1.9}, {"branch": 2, "at": "q = (2/21, 0, 0)", "equivalent_wavevectors": 6, "frequency_cm-1": 7, "speed_km_per_s": 1.5, "lifetime_ps": 480, "percent_of_heat": 1.9}, {"branch": 1, "at": "q = (2/21, 0, 0)", "equivalent_wavevectors": 6, "frequency_cm-1": 7, "speed_km_per_s": 1.5, "lifetime_ps": 480, "percent_of_heat": 1.9}, {"branch": 1, "at": "q = (4/21, 2/21, 0)", "equivalent_wavevectors": 24, "frequency_cm-1": 15, "speed_km_per_s": 1.4, "lifetime_ps": 150, "percent_of_heat": 1.4}, {"branch": 3, "at": "q = (2/21, 2/21, 2/21)", "equivalent_wavevectors": 8, "frequency_cm-1": 23, "speed_km_per_s": 2.8, "lifetime_ps": 85, "percent_of_heat": 1.2}, {"branch": 1, "at": "q = (5/21, 1/7, 1/21)", "equivalent_wavevectors": 48, "frequency_cm-1": 21, "speed_km_per_s": 1.7, "lifetime_ps": 34, "percent_of_heat": 0.9}, {"branch": 3, "at": "q = (2/21, 2/21, 0)", "equivalent_wavevectors": 12, "frequency_cm-1": 20, "speed_km_per_s": 3.0, "lifetime_ps": 26, "percent_of_heat": 0.7}], "heat_capacity_weighted_anharmonic_linewidth_percent_of_frequency": 3.0, "that_linewidth_without_four_phonon_scattering_percent": 1.6, "cubic_forces_at_classical_thermal_displacements_percent_of_harmonic": 28, "four_phonon_percent_of_heat_carrying_phonons_scattering": 23, "tunnelling_percent_of_conductivity": 2}, "ground_state": {"method": "r²SCAN+rVV10", "program": "dft", "energy_above_hull_meV_per_atom": 0, "magnetic_order": "none"}, "notes_on_the_results": {"notes": ["The conductivity would be 40% higher without four-phonon scattering, and 1% lower in the relaxation-time approximation.", "Our own correction for the longest sound waves, which phono3py's mesh samples poorly, gives 5% of the conductivity.", "By the fitted force constants, the lowest optical mode at Γ is 107 cm⁻¹, with 70% of its kinetic energy on Sr and 30% on Po; and the lowest mode of the waves that double the cell, at X, is 38 cm⁻¹, moving the atoms mostly across the wavevector, with 73% of its kinetic energy on Po and 27% on Sr. Under 40 cm⁻¹ the fit can be off by tens of cm⁻¹, and can hide a weak instability. A mode can be low because its atoms are heavy, so these shares needn't show which atom is held most loosely.", "A separate calculation of its harmonic spectrum, by frozen waves, found no imaginary mode at its own wavevectors."]}, "run_times": {"this_property": ["Drawing of randomly displaced supercells: 1 s on 4 vCPUs (AMD EPYC).", "r²SCAN+rVV10 single point, 48 runs: from 23 s (18 atoms, 16 k-points) to 64 s (30 atoms, 20 k-points) on 16 vCPUs (AMD EPYC), summing to 29 min.", "r²SCAN+rVV10 single point, 28 runs: from 53 s (16 atoms, 8 k-points) to 2.2 min (32 atoms, 4 k-points) on 4 vCPUs (AMD EPYC), summing to 41 min.", "r²SCAN DFPT permittivity and Born charges with their ground state (2 atoms, 6×6×6 k-mesh, 6×6×6 k-mesh for the field's response in a reduced basis, 10×10×10 k-mesh for the sum of the electric susceptibility): 27 s on 4 vCPUs (AMD EPYC).", "phono3py and FourPhonon, phonon Boltzmann transport with three-phonon scattering and randomly sampled four-phonon processes, after a fit of force constants to given forces (2 atoms, 9,261 three-phonon q-points): 1.8 min on 16 vCPUs (Intel Xeon).", "Together these used 11 vCPU-hours."]}}